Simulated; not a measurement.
{"formula": "TaFeCoGa", "space_group": "F-43m", "property": "magnetocrystalline anisotropy and orbital moments", "method": {"name": "r²SCAN with spin–orbit coupling, in the projected form, by second variation, summed by tetrahedra", "program": "dft", "known_error": "On 20 ferromagnetic metals in our tests, given their measured structures and orders, it had the measured easy direction for 16 and the anisotropy constant within a factor of two for 10, but another order can reverse its sign. r²SCAN has no unique form for spins that can tilt. On 60 random magnets with small cells, in the DFT code but with smearing, older PAW data and coarser k-meshes, the spin–orbit part in its multicollinear form, which we trust less, differed from the projected form's by a median of 21%, and had the other sign for 6. In the projected form, second variation came within 10% of self-consistent runs for 56 of the 58 of those that had both."}, "notes": ["With so heavy an element, second variation can be a third off a self-consistent result.", "The anisotropy is for 0 K, and includes the dipolar energy. We haven't tested the orbital moments against measurements.", "The remaining notes are on the crystal's structure and ground state.", "r²SCAN puts the magnetic metals Cr, Fe and Co too low in energy beside many of their compounds, so one that has been made can seem unstable, most of all where that element is among its competing phases.", "r²SCAN can give a metal moments that are too large, or that the real one lacks, and can choose the wrong order."], "caution": "The crystal's structure or ground state is in some doubt; see the notes after the results.", "values": {"anisotropy_constant_MJ_per_m3": -1.59, "anisotropy_energy_meV_per_magnetic_atom": -0.26, "easy_plane_at_right_angles_to": "c", "direction_is_clear_of_the_k_point_error": true, "orbital_moments_μB": {"spins along c": {"Fe": 0.044, "Co": 0.069}, "spins along a": {"Fe": 0.038, "Co": 0.062}}}, "structure": {"cell": {"a": 5.929}, "sites": [["Ta", "4a", 0, 0, 0], ["Fe", "4c", 0.25, 0.25, 0.25], ["Co", "4d", 0.75, 0.75, 0.75], ["Ga", "4b", 0.5, 0.5, 0.5]], "relaxed_in": "r²SCAN", "starting_structure": "a calculated one from the Open Quantum Materials Database"}, "ground_state": {"method": "r²SCAN", "program": "dft", "energy_above_hull_meV_per_atom": 30, "magnetic_order": "antiferromagnetic"}, "notes_on_the_results": {"notes": ["In the calculated order, spins are opposed in 1/3 of the Co–Fe pairs at 2.96 Å and in 2/3 of the Co–Co pairs at 4.19 Å. The real crystal's pattern can be another.", "Spin–orbit coupling is added to the collinear state by second variation. In r²SCAN the spin moments within atomic spheres are Fe ±1.56, Co ±1.27 μB. The magnetic atoms are taken to be those of Fe and Co.", "The spins lie in the plane at right angles to c. Along c they cost 0.258 meV per magnetic atom more, so K = −1.59 MJ/m³, to within about 0.05 from the k-points and how they are summed. The order has less symmetry than the crystal, and this is for the domain whose spins are reversed by the shortest step along [011] and kept by that along [110].", "In meV per magnetic atom, the energy along a less that along c is made of −0.225 from spin–orbit coupling in second variation with smearing, −0.010 from removing the smearing and −0.023 from the dipolar fields between the atoms (without a sample's shape). Half the change in each element's spin–orbit energy is Ta −0.154, Fe −0.068, Co −0.012, Ga +0.025. That splits what two elements cause together equally between them, and would add up to the first part if second order were exact.", "Orbital moments are means over a site's atoms, projected on orthogonalised (Löwdin) atomic orbitals, in second variation, and positive where parallel to the atom's spin.", "The dipolar part is summed over the spin density of the run without spin–orbit coupling. It leaves out each atom's field on itself, taking an atom to be all the points that lie nearest to it. With touching spheres as the atoms, it would be −0.022 meV per magnetic atom, in place of −0.023.", "In its projected form, r²SCAN sees the spin density only along the direction that is being tested, so a tilt of the spins away from that direction has no exchange field.", "The finest k-mesh has 1,728 points. The directions' energies are summed on it by tetrahedra, which have no smearing but converge more slowly with the k-mesh. The density, the spin and orbital moments and the elements' shares have a Gaussian smearing of 0.1 eV. The PAW data and the cutoff, of 561 eV, are the defaults of the DFT code.", "The remaining notes are on the crystal's structure and ground state.", "In its magnetic order, a distortion strains the crystal by up to 2.6%, which is averaged out in the structure that is given."]}, "run_times": {"this_property": ["r²SCAN single point (16 atoms, 6×6×6 k-mesh, spin-polarised): 29 s on 8 vCPUs (Intel Xeon).", "NumPy and SciPy, dipolar sum over the spin density: 4 s on 8 vCPUs (Intel Xeon).", "r²SCAN single point with force-theorem magnetic anisotropy, continued from the converged state (16 atoms, 6×6×6 k-mesh, 12×12×12 k-mesh for the non-self-consistent bands, spin-polarised): 7.0 min on 8 vCPUs (Intel Xeon).", "Together these used 60 vCPU-minutes."]}}